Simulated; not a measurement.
{"formula": "Na2Mn2VTe6", "space_group": "C2/m", "property": "plasma frequency and Fermi velocity", "method": {"name": "r²SCAN+rVV10", "program": "The DFT code and BoltzTraP2 26.3.1", "known_error": "In our tests on 28 metals, its plasma frequencies missed the measured ones by 13% in the median and were mostly too high, most of all in the magnets Fe and FeSn, at 1.7 and 2.6 times the measured."}, "notes": ["BoltzTraP2 interpolated the bands from 1430 irreducible k-points. The sums over the Fermi surface are at 300 K, without spin–orbit coupling. The plasma frequency is Drude's, unscreened. All electrons are taken to have one mean free path λ, which isn't calculated. Correlations that make electrons heavier are left out.", "These are the figures of the magnetic order that is given, and can change much with that order.", "The remaining notes are on the crystal's structure and ground state.", "r²SCAN+rVV10 can give a metal moments that are too large, or that the real one lacks, and can choose the wrong order."], "values": {"plasma_frequency_eV": 1.22, "rms_fermi_velocity_1e5_m_per_s": 1.95, "resistivity_times_mean_free_path_1e-16_ohm_m2": 71.1, "lowest_plasma_frequency_eV": 0.74, "highest_plasma_frequency_eV": 1.42, "resistivity_times_mean_free_path_along_best_axis_1e-16_ohm_m2": 54.4, "resistivity_times_mean_free_path_along_worst_axis_1e-16_ohm_m2": 160, "spin_polarisation_of_current_percent": 74}, "structure": {"cell": {"a": 6.909, "b": 11.896, "c": 7.807, "beta": 107.69}, "sites": [["Na", "4g", 0, 0.1681, 0], ["Mn", "4h", 0, 0.3326, 0.5], ["V", "2c", 0, 0, 0.5], ["Te", "4i", 0.266, 0, 0.293], ["Te", "8j", 0.2373, 0.1663, 0.7053]], "relaxed_in": "r²SCAN+rVV10", "starting_structure": "a calculated one from the Alexandria database"}, "ground_state": {"method": "r²SCAN+rVV10", "program": "dft", "energy_above_hull_meV_per_atom": 47, "magnetic_order": "ferromagnetic"}, "notes_on_the_results": {"notes": ["The plasma frequency is 1.42 eV at 5° from a, 1.37 along b and 0.74 at 5° from the normal to the ab plane, with a root mean square of 1.22.", "The resistivity times λ is 54.4 × 10⁻¹⁶ Ω m² at 5° from a, 57.0 along b and 160 at 5° from the normal to the ab plane, with a harmonic mean of 71.1.", "The mean plasma frequency is 1.14 eV for the majority spin and 0.44 eV for the minority spin, which add in squares. In these sums the two spins have 0.39 and 0.03 states per eV and atom, with root-mean-square velocities of 1.89 and 2.68 × 10⁵ m/s. With one relaxation time, the current's spin polarisation is 74%, in favour of the majority spin."]}, "run_times": {"this_property": ["r²SCAN+rVV10 single point with band energies, 9 runs (11 atoms, 294 k-points, spin-polarised): from 36 s (bands at 320 k-points) to 94 s (bands at 582 k-points) on 16 vCPUs, summing to 9.7 min.", "BoltzTraP2, band interpolation and Boltzmann transport, 4 runs (11 atoms, 9 bands): from 3 s (198 irreducible k-points) to 16 s (1,430 irreducible k-points) on 4 vCPUs (AMD EPYC), summing to 29 s.", "Together these used 2.6 vCPU-hours."]}}